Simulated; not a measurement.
{"series": "N in place of the Si on the dangling bonds in a stack of Si₂N₂O on Si(001)", "what_changes": "the site", "about": "These values are gathered from the members' own records, and the series may have further members that aren't given here. A pair of members is compared in the methods that have both. The methods disagree on it if two put it in opposite orders, each by more than any stated margin, and it's otherwise too close to tell if one is within that margin. Signs are counted likewise. A percentage is null where the mean size is within the margin. Agreement between methods doesn't show that they're right.", "quantities": [{"quantity": "the energy that passivation takes up, in eV, with atoms exchanged with their elements and the Fermi level at mid-gap in Si", "methods_and_checks": ["Plane-wave PAW DFT, with waves that fade out about a cutoff of 510 eV and end at 561, the one k-point (¼, ¼, ¼) and 0.01 eV of Gaussian smearing. The meta-GGA r²SCAN and the screened hybrid HSE06 each relaxed all the atoms, at a fixed lattice. The learned potential PET-MAD proposed the forms. Each defect is in its lowest held charge, and a group such as OH is whole unless a note says otherwise. A layer's band edges are calculated apart, in the same functional on a k-mesh, and lined up by the potential at its inner atoms. They are the bulk material's, and lack a thin layer's confinement, though a monolayer's are those of the lone sheet. A crystal's have r²SCAN's shift from spin–orbit coupling, which nothing else has, and a glass's lie in the tails of its bands. Against 10 measured activation energies of H₂'s reaction with dangling bonds and of the H's loss, with zero-point terms, HSE06 was 0.35 eV off on average (16% of their size). That missed our marks, but beat predicting no change between like cases. The others' mean misses were: HISS 0.36 eV (17%), r²SCAN 0.39 eV (18%). At the Si and Ge of a channel, its barriers counted from H₂ in the gas were on average 0.33 eV too low (21%), and its energies to free an H atom 0.48 eV too high (18%). Some of the measured barriers count from H₂ dissolved in the oxide, which could move that first error by 0.1 eV (6%) either way. Those are all in Si, SiGe, SiC or SiO₂, and no other material's, passivant's or step's energy was checked. r²SCAN's anharmonic X–H stretches were on average 2.6% from 12 measured ones, some of them on free surfaces. That failed our check, as it did no better between like cases than predicting no change. Against 10 measured levels of dangling bonds at Si and SiC under SiO₂, HSE06 was 0.58 eV off on average (28% of the gap). That failed our check, as it did no better between like cases than predicting no change. On Si its +1/0 levels were on average 0.31 eV too low (28%), and its 0/−1 levels 0.13 eV too high (12%). On SiC those of a C adatom over a second-layer C, which may not be the measured centre, were 2.01 eV too high (62%). Against 46 measured levels of main-group defects in bulk crystals, placed in the middle of such stacks' channels, HSE06 gave a value for 43, and was 0.13 eV off on average (7% of the gap). That missed our marks, but beat predicting no change between like cases. Against 24 measured levels of transition metals placed likewise, HSE06 was 0.18 eV off on average (13% of the gap). That passed our check. Against 9 measured levels in insulators, which are less surely assigned, HSE06 gave a value for 7, and was 0.54 eV off on average (8% of the insulator's calculated gap), mostly too low. That missed our marks, but beat predicting no change between like cases. Against 36 measured valence offsets at insulators, HSE06 was 0.73 eV off on average (36% of their size), mostly too low. That missed our marks, but beat predicting no change between like cases. HSE06's isotropic hyperfine couplings were a median of 22% from 9 measured ones. That missed our marks, but beat predicting no change between like cases."], "members": [{"member": "a dangling bond on Si, backed by three Si (a centre of the Pb family), at H119, 0.9 Å into the Si from interface 1, Si(001) under Si₂N₂O", "note": "At mid-gap HSE06 has the charge 0 when bare, and +1 with the passivant.", "HSE06": 0.41, "HISS": 0.38, "r²SCAN": 0.29}, {"member": "a dangling bond on Si, backed by three Si, at H120, 1.0 Å into the Si from interface 2, Si(001) under Si₂N₂O", "HSE06": 0.25, "HISS": 0.42, "r²SCAN": 0.12}], "agreement": {"margin": 0.05, "all methods": {"on_each_member's_sign": {"agree": 2, "disagree": 0}, "on_each_pair's_order": {"agree": 0, "disagree": 0, "too_close_to_tell": 1}}, "HISS against HSE06": {"on_each_member's_sign": {"agree": 2, "disagree": 0}, "on_each_pair's_order": {"agree": 0, "disagree": 0, "too_close_to_tell": 1}, "mean_difference": 0.07, "mean_absolute_difference_as_percent_of_the_mean_size": 30.3, "mean_absolute_difference_in_changes_between_members_as_percent_of_their_mean_size": 125.0}, "r²SCAN against HSE06": {"on_each_member's_sign": {"agree": 2, "disagree": 0}, "on_each_pair's_order": {"agree": 1, "disagree": 0}, "mean_difference": -0.125, "mean_absolute_difference_as_percent_of_the_mean_size": 37.9, "mean_absolute_difference_in_changes_between_members_as_percent_of_their_mean_size": 6.3}}}, {"quantity": "the level 0/−1 with the passivant, in eV over the valence edge of Si", "methods_and_checks": ["Plane-wave PAW DFT, with waves that fade out about a cutoff of 510 eV and end at 561, the one k-point (¼, ¼, ¼) and 0.01 eV of Gaussian smearing. The meta-GGA r²SCAN and the screened hybrid HSE06 each relaxed all the atoms, at a fixed lattice. The learned potential PET-MAD proposed the forms. Each defect is in its lowest held charge, and a group such as OH is whole unless a note says otherwise. A layer's band edges are calculated apart, in the same functional on a k-mesh, and lined up by the potential at its inner atoms. They are the bulk material's, and lack a thin layer's confinement, though a monolayer's are those of the lone sheet. A crystal's have r²SCAN's shift from spin–orbit coupling, which nothing else has, and a glass's lie in the tails of its bands. Against 10 measured activation energies of H₂'s reaction with dangling bonds and of the H's loss, with zero-point terms, HSE06 was 0.35 eV off on average (16% of their size). That missed our marks, but beat predicting no change between like cases. The others' mean misses were: HISS 0.36 eV (17%), r²SCAN 0.39 eV (18%). At the Si and Ge of a channel, its barriers counted from H₂ in the gas were on average 0.33 eV too low (21%), and its energies to free an H atom 0.48 eV too high (18%). Some of the measured barriers count from H₂ dissolved in the oxide, which could move that first error by 0.1 eV (6%) either way. Those are all in Si, SiGe, SiC or SiO₂, and no other material's, passivant's or step's energy was checked. r²SCAN's anharmonic X–H stretches were on average 2.6% from 12 measured ones, some of them on free surfaces. That failed our check, as it did no better between like cases than predicting no change. Against 10 measured levels of dangling bonds at Si and SiC under SiO₂, HSE06 was 0.58 eV off on average (28% of the gap). That failed our check, as it did no better between like cases than predicting no change. On Si its +1/0 levels were on average 0.31 eV too low (28%), and its 0/−1 levels 0.13 eV too high (12%). On SiC those of a C adatom over a second-layer C, which may not be the measured centre, were 2.01 eV too high (62%). Against 46 measured levels of main-group defects in bulk crystals, placed in the middle of such stacks' channels, HSE06 gave a value for 43, and was 0.13 eV off on average (7% of the gap). That missed our marks, but beat predicting no change between like cases. Against 24 measured levels of transition metals placed likewise, HSE06 was 0.18 eV off on average (13% of the gap). That passed our check. Against 9 measured levels in insulators, which are less surely assigned, HSE06 gave a value for 7, and was 0.54 eV off on average (8% of the insulator's calculated gap), mostly too low. That missed our marks, but beat predicting no change between like cases. Against 36 measured valence offsets at insulators, HSE06 was 0.73 eV off on average (36% of their size), mostly too low. That missed our marks, but beat predicting no change between like cases. HSE06's isotropic hyperfine couplings were a median of 22% from 9 measured ones. That missed our marks, but beat predicting no change between like cases."], "members": [{"member": "a dangling bond on Si, backed by three Si (a centre of the Pb family), at H119, 0.9 Å into the Si from interface 1, Si(001) under Si₂N₂O", "HSE06": 0.93, "HISS": 1.02, "TASK": 0.53, "r²SCAN": 0.56}, {"member": "a dangling bond on Si, backed by three Si, at H120, 1.0 Å into the Si from interface 2, Si(001) under Si₂N₂O", "HSE06": 1.23, "HISS": 1.28, "TASK": 1.09, "r²SCAN": 0.86}], "agreement": {"margin": 0.05, "HISS against HSE06": {"on_each_member's_sign": {"agree": 2, "disagree": 0}, "on_each_pair's_order": {"agree": 1, "disagree": 0}, "mean_difference": 0.07, "mean_absolute_difference_as_percent_of_the_mean_size": 6.5, "mean_absolute_difference_in_changes_between_members_as_percent_of_their_mean_size": 13.3}, "TASK against HSE06": {"on_each_member's_sign": {"agree": 2, "disagree": 0}, "on_each_pair's_order": {"agree": 1, "disagree": 0}, "mean_difference": -0.27, "mean_absolute_difference_as_percent_of_the_mean_size": 25.0, "mean_absolute_difference_in_changes_between_members_as_percent_of_their_mean_size": 86.7}, "r²SCAN against HSE06": {"on_each_member's_sign": {"agree": 2, "disagree": 0}, "on_each_pair's_order": {"agree": 1, "disagree": 0}, "mean_difference": -0.37, "mean_absolute_difference_as_percent_of_the_mean_size": 34.3, "mean_absolute_difference_in_changes_between_members_as_percent_of_their_mean_size": 0.0}}}, {"quantity": "the level −1/−2 with the passivant, in eV over the valence edge of Si", "methods_and_checks": ["Plane-wave PAW DFT, with waves that fade out about a cutoff of 510 eV and end at 561, the one k-point (¼, ¼, ¼) and 0.01 eV of Gaussian smearing. The meta-GGA r²SCAN and the screened hybrid HSE06 each relaxed all the atoms, at a fixed lattice. The learned potential PET-MAD proposed the forms. Each defect is in its lowest held charge, and a group such as OH is whole unless a note says otherwise. A layer's band edges are calculated apart, in the same functional on a k-mesh, and lined up by the potential at its inner atoms. They are the bulk material's, and lack a thin layer's confinement, though a monolayer's are those of the lone sheet. A crystal's have r²SCAN's shift from spin–orbit coupling, which nothing else has, and a glass's lie in the tails of its bands. Against 10 measured activation energies of H₂'s reaction with dangling bonds and of the H's loss, with zero-point terms, HSE06 was 0.35 eV off on average (16% of their size). That missed our marks, but beat predicting no change between like cases. The others' mean misses were: HISS 0.36 eV (17%), r²SCAN 0.39 eV (18%). At the Si and Ge of a channel, its barriers counted from H₂ in the gas were on average 0.33 eV too low (21%), and its energies to free an H atom 0.48 eV too high (18%). Some of the measured barriers count from H₂ dissolved in the oxide, which could move that first error by 0.1 eV (6%) either way. Those are all in Si, SiGe, SiC or SiO₂, and no other material's, passivant's or step's energy was checked. r²SCAN's anharmonic X–H stretches were on average 2.6% from 12 measured ones, some of them on free surfaces. That failed our check, as it did no better between like cases than predicting no change. Against 10 measured levels of dangling bonds at Si and SiC under SiO₂, HSE06 was 0.58 eV off on average (28% of the gap). That failed our check, as it did no better between like cases than predicting no change. On Si its +1/0 levels were on average 0.31 eV too low (28%), and its 0/−1 levels 0.13 eV too high (12%). On SiC those of a C adatom over a second-layer C, which may not be the measured centre, were 2.01 eV too high (62%). Against 46 measured levels of main-group defects in bulk crystals, placed in the middle of such stacks' channels, HSE06 gave a value for 43, and was 0.13 eV off on average (7% of the gap). That missed our marks, but beat predicting no change between like cases. Against 24 measured levels of transition metals placed likewise, HSE06 was 0.18 eV off on average (13% of the gap). That passed our check. Against 9 measured levels in insulators, which are less surely assigned, HSE06 gave a value for 7, and was 0.54 eV off on average (8% of the insulator's calculated gap), mostly too low. That missed our marks, but beat predicting no change between like cases. Against 36 measured valence offsets at insulators, HSE06 was 0.73 eV off on average (36% of their size), mostly too low. That missed our marks, but beat predicting no change between like cases. HSE06's isotropic hyperfine couplings were a median of 22% from 9 measured ones. That missed our marks, but beat predicting no change between like cases."], "members": [{"member": "a dangling bond on Si, backed by three Si (a centre of the Pb family), at H119, 0.9 Å into the Si from interface 1, Si(001) under Si₂N₂O", "HSE06": 1.17, "HISS": 1.53, "TASK": 1.03, "r²SCAN": 0.92}, {"member": "a dangling bond on Si, backed by three Si, at H120, 1.0 Å into the Si from interface 2, Si(001) under Si₂N₂O", "HSE06": 1.48, "HISS": 1.93, "TASK": 1.27, "r²SCAN": 1.19}], "agreement": {"margin": 0.05, "HISS against HSE06": {"on_each_member's_sign": {"agree": 2, "disagree": 0}, "on_each_pair's_order": {"agree": 1, "disagree": 0}, "mean_difference": 0.405, "mean_absolute_difference_as_percent_of_the_mean_size": 30.6, "mean_absolute_difference_in_changes_between_members_as_percent_of_their_mean_size": 29.0}, "TASK against HSE06": {"on_each_member's_sign": {"agree": 2, "disagree": 0}, "on_each_pair's_order": {"agree": 1, "disagree": 0}, "mean_difference": -0.175, "mean_absolute_difference_as_percent_of_the_mean_size": 13.2, "mean_absolute_difference_in_changes_between_members_as_percent_of_their_mean_size": 22.6}, "r²SCAN against HSE06": {"on_each_member's_sign": {"agree": 2, "disagree": 0}, "on_each_pair's_order": {"agree": 1, "disagree": 0}, "mean_difference": -0.27, "mean_absolute_difference_as_percent_of_the_mean_size": 20.4, "mean_absolute_difference_in_changes_between_members_as_percent_of_their_mean_size": 12.9}}}]}